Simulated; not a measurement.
{"property": "core-level binding energies and their shifts (XPS)", "surface": "amorphous Ta₂O₅ with 4.7 OH per nm²", "species": "What this step leaves on the surface.", "step": "Later ligand exchange, on amorphous Ta₂O₅ with 4.7 OH per nm²: first AlMe₂(OiPr) monomer binds at O–H and loses Me as CH₄; and in this step the grafted group loses Me as CH₄ to another O–H", "equation": "O–H* + O–AlMe(OiPr)* → (O)₂Al(OiPr)* + CH₄", "notation": "A star marks what is bound to the surface. The atoms before a grafted atom count the surface's hydrogens that its ligands have taken, and it may be bonded to more. Me is methyl and OiPr is isopropoxo.", "molecules": ["AlMe₂(OiPr), isopropoxodimethylaluminium (DMAI)", "CH₄, methane"], "structure_from": "r²SCAN+rVV10 in our DFT code relaxed it, after a search with a learned potential. Nothing here shows that the step occurs, and the product may have lower forms.", "series": ["Core levels after a step on several surfaces: first AlMe₂(OiPr) monomer binds at X–H and loses Me as CH₄; and in this step the grafted group loses Me as CH₄ to another X–H, changing the surface", "Core levels after a step on amorphous Ta₂O₅ with 4.7 OH per nm²: first a precursor of Al binds at O–H and loses Me as CH₄; and in this step the grafted group loses Me as CH₄ to another O–H, changing the rest of the precursor", "Core levels after a step on amorphous Ta₂O₅ with 4.7 OH per nm²: AlMe₂(OiPr) monomer loses one Me after another, the first as it arrives from the gas, changing the number of ligands already lost"], "slab": "The slab was cut from a glass that the learned potential PET-MAD-S 1.6 quenched from the melt, and that r²SCAN+rVV10 relaxed to zero stress. Its lower part is held, and carries three split water molecules. That potential placed the water, and annealed the slab, and r²SCAN+rVV10 then chose among several forms. Here its cell has 67 O, 24 Ta, 17 H, Al and 3 C in all, on 1.27 nm², which makes 0.79 of the added species per nm². This is one patch of 1.3 nm² of one glass, whose sites differ from each other and from other patches'. The clean face is metastable, as a rearranged form of a slab of 102 atoms lies about 1.0 eV lower in r²SCAN+rVV10.", "definition": "A binding energy is the energy that takes one electron out of that atom's core shell, with the other electrons relaxed and the nuclei held, as in the main line of an X-ray photoelectron spectrum (XPS). It counts from the clean face's vacuum level, with the substrate's own lines held where they are on the clean face, as spectra are aligned in practice. A measured spectrum counts from the sample's Fermi level, and so lies several eV lower, so it's the distances between the lines here, the substrate's included, that compare with one. A shift is this line less the other, so that a positive one is a higher binding energy. Its initial-state part is the change in the depth of the shell's Kohn–Sham level without a hole, and its final-state part is the rest, which is negative where the hole is better screened. Satellites, multiplets and vibrations are left out.", "method": "Plane-wave PAW DFT in VASP 6.6.1, in r²SCAN, HSE06 and PBEsol, all on that one structure, with a cutoff of 450 eV, real-space projectors, Gaussian smearing of 0.05 eV, the Γ point, and the Coulomb kernel cut off across the vacuum. The PAW files are O, Ta_pv, H, Al_GW and C. Each energy is the difference of two self-consistent total energies, with and without the hole (ΔSCF). The hole is spherical and has no spin, and the rest of the core is frozen. The runs have no spin. The electron leaves the slab. Our own classical correction turns the thin slab, with a hole in every cell, into a thick solid with one hole. It treats the hole as a charge in a layered dielectric (after Komsa and Pasquarello, Phys. Rev. Lett. 110, 095505, 2013), whose permittivity is the slab's own answer to a field in r²SCAN. With a hole the bands' fillings are held, with few or no empty bands, so VASP's warnings of too few bands and of their order are expected. The energy is minimised until a step gains under 3 meV, or for at most 16 steps (twice, if those still gain over 30), in PBEsol from the ground state's orbitals, and then in each other functional from the last one's. That aims at the state which grows out of the ground state, though where the hole pulls an empty level down, electrons can drift into it. Charges are Bader's, from critic2, and count the hole's own. They're only a rough guide to a shift, since a hole makes its atom's basin swell, and the border between two atoms of one element moves easily. So a species' gain of Bader electrons overstates what the hole draws from the slab, most of all where its atom is bonded to the surface. A bond here is a distance within about 0.4 Å of the sum of two covalent radii. For H that is 0.3 Å, so a line's fragment may be named without an H that bridges to the surface.", "scale": "The calculation gives only differences, so each functional is made to match one measured line of each element, which no shift depends on: Al 2p3/2 at 72.7 eV from the Fermi level in aluminium (as given by Preobrajenski et al., 2021), with HSE06 made to match r²SCAN on AlCl3 gas instead; O 1s at 539.9 eV in H2O gas (as given by Ozaki et al., 2016); C 1s at 290.84 eV in CH4 gas (as given by Wang and Chong, 2025); Ta 4f7/2 at 21.6 eV from the Fermi level in tantalum (as given by the X-Ray Data Booklet), with HSE06 made to match r²SCAN on TaCl5 gas instead. ", "known_errors": "Our lab check was on OH, water and small molecules on oxides, half of them on TiO₂. r²SCAN missed 14 measured shifts between two lines of one element in one sample by 0.30 eV on average, or 11% of their mean size (HSE06 by 0.31 eV and PBEsol by 0.29 eV), and by 1.1 at most, and had the right sign in 14 of the 14 of 0.2 eV or more. It missed 4 distances between lines of unlike elements by 0.34 eV on average, or 0.16% (HSE06 by 0.26 eV and PBEsol by 0.53 eV), and by 0.5 at most. That met our own marks. It had no case like this one, with such a species on this sort of substrate, so these values' errors may be larger. The scale of Al and Ta is set in a metallic crystal, and carries over to other materials less well. On such scales r²SCAN's binding energies of gases were off from measurements by -0.1 to +0.1 eV for Sn, -1.2 to -0.3 eV for Ti, -1.1 to -0.3 eV for Cr, +0.3 to +0.4 eV for Fe and +0.2 to +0.9 eV for Co (at most 0.3%), and no other element was tested. A distance between such a line and another element's has that error too, and shifts between like compounds should be surer. On the molecules by which we chose the PAW files, r²SCAN's shifts differed on average from those of all-electron PySCF, whose whole core relaxes, by 0.15 eV for Al (6%; 6 molecules; 0.09 eV in the final-state part alone), 0.03 eV for O (2%; 8 molecules; 0.05 eV in the final-state part alone), 0.05 eV for C (1%; 10 molecules; 0.03 eV in the final-state part alone) and 0.19 eV for Ta (6%; 3 molecules; 0.07 eV in the final-state part alone). In tests on a few insulators and semiconductors, a line moved by 0.03 eV on average and 0.16 at most with the holes twice as far apart, at the same coverage (21 holes, in PBEsol); by 0.03 eV on average and 0.10 at most with a thicker slab (9 holes, in PBEsol); by 0.01 eV on average and 0.08 at most with a finer k-mesh (15 holes, in PBEsol); by 0.03 eV on average and 0.13 at most with a cutoff of 600 eV and exact projectors (9 holes, in r²SCAN). Between our thin slabs of one compound, the distance of the substrate's own lines from each other varies by up to about 0.4 eV (0.7 in SrTiO₃). No shift of a surface species from a free molecule was checked against measurements, and such a one also has the error of the face's vacuum level. The lines are for this coverage, and include the field of the species in the other cells. In three PBEsol tests outside metals, a quarter of the coverage moved a line by 0.14 to 0.37 eV, or 14 to 27% of the species' change to the vacuum level. A line also depends on its structure: bonds 0.02 Å shorter moved one molecule's Hf 4f by 0.22 eV.", "substrate": {"about": "Its own lines are of a hole on one atom near the clean slab's middle, which is only 6 Å under its outermost atoms, moved by their initial-state shifts to the mean of that element's atoms there.", "binding_energy_eV": {"Ta 4f7/2": {"r²SCAN": 31.09, "HSE06": 31.19, "PBEsol": 30.48}, "O 1s": {"r²SCAN": 535.23, "HSE06": 535.32, "PBEsol": 535.34}}, "standard_deviation_of_those_atoms'_levels_in_r²SCAN_eV": {"Ta": 0.24, "O": 0.39}, "electronic_permittivity_in_the_slab's_middle_in_r²SCAN": 4.6, "change_of_the_vacuum_level_from_the_clean_face's_in_r²SCAN_eV": -0.08}, "lines": [{"line": "Al 2p3/2", "atom": "Al1", "which_is": "Al in C3H7AlO, bonded to O, and to 3 O of the surface", "atoms_like_it_with_itself": 1, "bond_lengths_ang": {"O": [1.68], "surface O": [1.77, 1.8, 1.8]}, "height_over_the_clean_face's_outermost_heavy_atom_ang": -0.4, "binding_energy_eV": {"r²SCAN": 79.39, "HSE06": 79.42, "PBEsol": 79.15}, "shifts": [{"from": "free AlMe2(OiPr)'s Al bonded to O and 2 C", "eV": {"r²SCAN": -0.05, "HSE06": -0.01, "PBEsol": -0.22}, "initial-state_part_in_r²SCAN_eV": 0.9, "final-state_part_in_r²SCAN_eV": -0.95}], "in_r²SCAN": {"bader_charge_without_and_with_the_hole_e": [2.48, 2.96], "species'_gain_of_bader_electrons_with_the_hole": 0.36, "correction_for_the_hole's_images_already_included_eV": 2.63}}, {"line": "O 1s", "atom": "O2", "which_is": "O in C3H7AlO, bonded to C and Al", "atoms_like_it_with_itself": 1, "bond_lengths_ang": {"C": [1.41], "Al": [1.68]}, "height_over_the_clean_face's_outermost_heavy_atom_ang": 0.5, "binding_energy_eV": {"r²SCAN": 536.1, "HSE06": 536.11, "PBEsol": 536.16}, "shifts": [{"from": "the substrate's own line", "eV": {"r²SCAN": 0.87, "HSE06": 0.79, "PBEsol": 0.82}, "initial-state_part_in_r²SCAN_eV": -0.67, "final-state_part_in_r²SCAN_eV": 1.54}, {"from": "free AlMe2(OiPr)'s O bonded to C and Al", "eV": {"r²SCAN": -0.7, "HSE06": -0.64, "PBEsol": -0.76}, "initial-state_part_in_r²SCAN_eV": 0.1, "final-state_part_in_r²SCAN_eV": -0.8}], "in_r²SCAN": {"bader_charge_without_and_with_the_hole_e": [-1.41, -0.77], "species'_gain_of_bader_electrons_with_the_hole": 0.13, "correction_for_the_hole's_images_already_included_eV": 2.82}}, {"line": "C 1s", "atom": "C3", "which_is": "C in C3H7AlO, bonded to H, O and 2 C", "atoms_like_it_with_itself": 1, "bond_lengths_ang": {"H": [1.1], "O": [1.41], "C": [1.52, 1.52]}, "height_over_the_clean_face's_outermost_heavy_atom_ang": 0.5, "binding_energy_eV": {"r²SCAN": 291.15, "HSE06": 291.23, "PBEsol": 291.13}, "shifts": [{"from": "free AlMe2(OiPr)'s C bonded to H, O and 2 C", "eV": {"r²SCAN": -0.75, "HSE06": -0.71, "PBEsol": -0.81}, "initial-state_part_in_r²SCAN_eV": 0.15, "final-state_part_in_r²SCAN_eV": -0.9}], "in_r²SCAN": {"bader_charge_without_and_with_the_hole_e": [0.58, -0.51], "species'_gain_of_bader_electrons_with_the_hole": 0.09, "correction_for_the_hole's_images_already_included_eV": 2.85}}, {"line": "C 1s", "atom": "C4", "which_is": "C in C3H7AlO, bonded to 3 H and C", "atoms_like_it_with_itself": 1, "bond_lengths_ang": {"H": [1.09, 1.09, 1.09], "C": [1.52]}, "height_over_the_clean_face's_outermost_heavy_atom_ang": 0.7, "binding_energy_eV": {"r²SCAN": 289.25, "HSE06": 289.3, "PBEsol": 289.22}, "shifts": [{"from": "free AlMe2(OiPr)'s C bonded to 3 H and C", "eV": {"r²SCAN": -1.05, "HSE06": -1.0, "PBEsol": -1.1}, "initial-state_part_in_r²SCAN_eV": -0.13, "final-state_part_in_r²SCAN_eV": -0.92}], "in_r²SCAN": {"bader_charge_without_and_with_the_hole_e": [0.01, -1.09], "species'_gain_of_bader_electrons_with_the_hole": 0.07, "correction_for_the_hole's_images_already_included_eV": 2.89}}, {"line": "C 1s", "atom": "C5", "which_is": "C in C3H7AlO, bonded to 3 H and C", "atoms_like_it_with_itself": 1, "bond_lengths_ang": {"H": [1.09, 1.09, 1.09], "C": [1.52]}, "height_over_the_clean_face's_outermost_heavy_atom_ang": 1.6, "binding_energy_eV": {"r²SCAN": 289.72, "HSE06": 289.78, "PBEsol": 289.71}, "shifts": [{"from": "free AlMe2(OiPr)'s C bonded to 3 H and C", "eV": {"r²SCAN": -0.57, "HSE06": -0.52, "PBEsol": -0.62}, "initial-state_part_in_r²SCAN_eV": 0.29, "final-state_part_in_r²SCAN_eV": -0.86}], "in_r²SCAN": {"bader_charge_without_and_with_the_hole_e": [0.01, -1.13], "species'_gain_of_bader_electrons_with_the_hole": 0.07, "correction_for_the_hole's_images_already_included_eV": 2.99}}, {"line": "O 1s", "atom": "O6", "which_is": "surface O bonded to H and Ta, and to Al of the species", "atoms_like_it_with_itself": 2, "bond_lengths_ang": {"H": [0.96], "Ta": [2.21], "species Al": [1.8]}, "height_over_the_clean_face's_outermost_heavy_atom_ang": -0.7, "binding_energy_eV": {"r²SCAN": 537.74, "HSE06": 537.78, "PBEsol": 537.68}, "shifts": [{"from": "the substrate's own line", "eV": {"r²SCAN": 2.5, "HSE06": 2.47, "PBEsol": 2.34}, "initial-state_part_in_r²SCAN_eV": 0.83, "final-state_part_in_r²SCAN_eV": 1.67}], "in_r²SCAN": {"bader_charge_without_and_with_the_hole_e": [-1.41, -0.84], "range_of_the_like_atoms'_initial-state_shifts_from_this_one_eV": [0.0, 0.05], "correction_for_the_hole's_images_already_included_eV": 2.59}}, {"line": "O 1s", "atom": "O7", "which_is": "surface O bonded to 2 Ta", "atoms_like_it_with_itself": 1, "bond_lengths_ang": {"Ta": [1.9, 2.0]}, "height_over_the_clean_face's_outermost_heavy_atom_ang": -1.9, "binding_energy_eV": {"r²SCAN": 534.69, "HSE06": 534.74, "PBEsol": 534.79}, "shifts": [{"from": "the substrate's own line", "eV": {"r²SCAN": -0.54, "HSE06": -0.57, "PBEsol": -0.55}, "initial-state_part_in_r²SCAN_eV": -0.52, "final-state_part_in_r²SCAN_eV": -0.02}], "in_r²SCAN": {"bader_charge_without_and_with_the_hole_e": [-1.15, -0.71], "correction_for_the_hole's_images_already_included_eV": 2.37}}, {"line": "O 1s", "atom": "O8", "which_is": "surface O bonded to 2 Ta, and to Al of the species", "atoms_like_it_with_itself": 1, "bond_lengths_ang": {"Ta": [2.05, 2.07], "species Al": [1.77]}, "height_over_the_clean_face's_outermost_heavy_atom_ang": -2.2, "binding_energy_eV": {"r²SCAN": 535.57, "HSE06": 535.64, "PBEsol": 535.63}, "shifts": [{"from": "the substrate's own line", "eV": {"r²SCAN": 0.34, "HSE06": 0.32, "PBEsol": 0.28}, "initial-state_part_in_r²SCAN_eV": -0.21, "final-state_part_in_r²SCAN_eV": 0.55}], "in_r²SCAN": {"bader_charge_without_and_with_the_hole_e": [-1.39, -0.83], "correction_for_the_hole's_images_already_included_eV": 2.41}}], "agreement_of_the_functionals": {"shifts_whose_sign_they_agree_on": 8, "shifts_whose_sign_they_disagree_on": 0, "other_shifts_within_0.1_eV_of_zero_in_one_or_more": 1, "their_mean_span": "0.11 eV, or 13% of the shifts' mean size"}, "clean_face's_top_atoms'_binding_energies_in_r²SCAN_eV": ["O bonded to H and Ta, 1.2 Å deep: 535.55", "O bonded to H and Ta, 0.3 Å deep: 537.35", "O bonded to H and 2 Ta, 1.8 Å deep: 536.95", "O bonded to 2 Ta, 3.0 Å deep: 535.31", "O bonded to 3 Ta, 2.8 Å deep: 535.59"], "structure": {"about": "In Å, with z along the outward normal. The atoms with lines are numbered, and the rest of the species and the slab's nearest atoms follow.", "cell_ang": [[11.128, 0.0, 0.0], [-0.443, 11.412, 0.0], [0.0, 0.0, 25.0]], "atoms": ["Al1 0.00 0.00 0.00", "O2 0.97 -0.98 0.96", "C3 2.29 -1.50 0.97", "C4 3.31 -0.39 1.14", "C5 2.38 -2.53 2.08", "O6 -1.61 -0.77 -0.28", "O7 2.36 1.52 -1.50", "O8 -0.01 0.42 -1.72", "H 3.38 -2.97 2.13", "H 1.63 -3.32 1.95", "H 2.19 -2.05 3.04", "H 2.47 -1.99 0.00", "H 3.23 0.34 0.34", "H 3.16 0.11 2.10", "H 4.33 -0.80 1.12", "H -1.92 -1.56 0.17", "O 0.11 1.77 0.31", "Ta 2.61 0.86 -3.27", "Ta 0.58 2.40 -1.77", "Ta -1.55 -0.69 -2.48", "H 3.00 -4.23 0.51", "O 1.09 2.11 -3.56", "H 0.54 2.18 1.06", "O -0.09 -2.18 -2.21", "O 3.04 -0.88 -2.57", "O -0.86 -0.41 -4.21", "O -1.21 2.91 -2.16", "O 1.25 4.10 -1.16", "O -2.72 0.79 -2.51", "O 2.67 -3.67 -2.32", "O 2.93 -5.11 0.11", "O 4.14 1.73 -3.81", "O -2.83 -2.02 -2.78"]}, "run_times": ["the ground state of a slab in VASP, in PBEsol and then r²SCAN and then HSE06, with its answer to a field (112 atoms): 3,089 s on 16 vCPUs (Intel Xeon).", "a core hole of a slab in VASP, in PBEsol and then r²SCAN and then HSE06, 8 runs (112 atoms): 730 to 1,155 s each on 16 vCPUs (AMD EPYC, Intel Xeon)."]}